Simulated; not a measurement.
{"formula": "Sc2NiGa3", "space_group": "Cm", "property": "orbital make-up of the electronic states", "method": {"name": "r²SCAN, with Löwdin's projections of the states", "program": "our DFT code", "known_error": "In our tests on 61 crystals, our DFT code and VASP agreed within 0.05 eV on a centre and 1 point on a share nine times in ten, but another choice of orbitals often changes a share by 10 to 60% of itself, and typically moves a centre by 0.1 eV, or by 0.3 for an early metal's d and 0.7 for a metal's p."}, "notes": ["Our DFT code projects the states on free atoms' orbitals, made orthogonal by Löwdin's method, and our own script averages over energy, so counts and shares are approximate.", "A shell's centre is the mean energy of the middle 80% of its filled states, over all its element's atoms, and its marks are the means around their 10% and 90% points. Its count includes its share of the bonds, so a formally empty shell has one too.", "Energies are from the Fermi level, and states are counted down to −12 eV, or −17 for Sc 3d, Ga 4s and Ga 4p. A shell may have gaps between its marks, so its centre is a mean and needn't be a level. Weight in a distant band can pull a mark far out, and the centre too.", "Densities of states are of both spins, and are converged to about 5%, except beside narrow peaks and in dips. Those at the Fermi level are averaged over about 0.1 eV, so beside a steep edge they take in its tail.", "The rest of the states lies in shells that aren't named, such as most elements' outer s, or in no orbital, as between the atoms. Most metals' empty p shells aren't projected on, so their neighbours' counts and shares take in part of that weight.", "The d shell of Sc is wide enough to take in part of the neighbours' states, so its weight in the filled states and at the Fermi level can be too high."], "structure": {"cell": {"a": 9.718, "b": 4.197, "c": 6.579, "beta": 131.77}, "sites": [["Sc", "2a", 0, 0, 0], ["Sc", "2a", 0.0729, 0, 0.5724], ["Ni", "2a", 0.3617, 0, 0.5627], ["Ga", "2a", 0.3677, 0, 0.1834], ["Ga", "2a", 0.6805, 0, 0.9542], ["Ga", "2a", 0.7087, 0, 0.4195]], "relaxed_in": "r²SCAN", "starting_structure": "a calculated one from the Alexandria database"}, "values": {"filled_shells": {"Sc 3d": {"electrons_per_atom": 1.8, "centre_eV": -1.94, "lower_mark_eV": -5.9, "upper_mark_eV": -0.2}, "Ni 3d": {"electrons_per_atom": 8.9, "centre_eV": -1.94, "lower_mark_eV": -2.9, "upper_mark_eV": -1.0}, "Ga 4s": {"electrons_per_atom": 1.1, "centre_eV": -6.91, "lower_mark_eV": -9.5, "upper_mark_eV": -2.8}, "Ga 4p": {"electrons_per_atom": 2.5, "centre_eV": -3.09, "lower_mark_eV": -7.3, "upper_mark_eV": -0.7}}, "states_at_the_fermi_level_per_eV_per_atom": 0.47, "mean_states_per_eV_per_atom_in_ranges_from_the_fermi_level": {"−1.5 to 0 eV": 0.67, "−0.3 to 0 eV": 0.52, "0 to 0.3 eV": 0.47, "0 to 1.5 eV": 0.53}, "shares_at_the_fermi_level_percent": {"Sc 3d": 51, "Ga 4p": 27, "Ni 3d": 14, "Ga 4s": 2, "the rest": 5}, "states_at_the_fermi_level_per_eV_per_atom_of_its_element": {"Sc 3d": 0.73, "Ni 3d": 0.4, "Ga 4s": 0.023, "Ga 4p": 0.26}}, "ground_state": {"method": "r²SCAN", "program": "our DFT code", "energy_above_hull_meV_per_atom": 42, "magnetic_order": "none"}, "notes_on_the_results": {"notes": ["Within 1.5 eV of the Fermi level the density of states, per eV and atom and averaged over about 0.1 eV, is highest (1.12) at the lower end of that range. Within 1.5 eV of the Fermi level it is lowest (0.43) at +0.70 eV."]}, "run_times": {"this_property": ["Our DFT code, r²SCAN single point with density of states (6 atoms, 10×10×10 k-mesh, 18×18×18 k-mesh for the density of states): 67 s on 16 vCPUs (AMD EPYC)."]}}